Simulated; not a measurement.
{"formula": "Pd2Au3Sn2", "space_group": "C2/m", "property": "plasma frequency and Fermi velocity", "method": {"name": "r²SCAN", "program": "The DFT code and BoltzTraP2 26.3.1", "known_error": "In our tests on 28 metals, its plasma frequencies missed the measured ones by 13% in the median and were mostly too high, most of all in the magnets Fe and FeSn, at 1.7 and 2.6 times the measured."}, "notes": ["BoltzTraP2 interpolated the bands from 11089 irreducible k-points. The sums over the Fermi surface are at 300 K, without spin–orbit coupling. The plasma frequency is Drude's, unscreened. All electrons are taken to have one mean free path λ, which isn't calculated. Correlations that make electrons heavier are left out."], "structure": {"cell": {"a": 9.712, "b": 4.084, "c": 6.512, "beta": 98.51}, "sites": [["Pd", "4i", 0.4014, 0, 0.2499], ["Au", "2a", 0, 0, 0], ["Au", "4i", 0.1262, 0, 0.4342], ["Sn", "4i", 0.2982, 0, 0.8238]], "relaxed_in": "r²SCAN", "starting_structure": "a calculated one from the Alexandria database"}, "values": {"plasma_frequency_eV": 5.37, "rms_fermi_velocity_1e5_m_per_s": 8.08, "resistivity_times_mean_free_path_1e-16_ohm_m2": 14.7, "lowest_plasma_frequency_eV": 5.13, "highest_plasma_frequency_eV": 5.76, "resistivity_times_mean_free_path_along_best_axis_1e-16_ohm_m2": 13.2, "resistivity_times_mean_free_path_along_worst_axis_1e-16_ohm_m2": 15.7}, "ground_state": {"method": "r²SCAN", "program": "dft", "energy_above_hull_meV_per_atom": 103, "magnetic_order": "none"}, "notes_on_the_results": {"notes": ["The plasma frequency is 5.76 eV at 2° from [101], 5.21 along b and 5.13 at 20° from [10−1], with a root mean square of 5.37. On their own k-mesh, these sums have 0.31 states per eV and atom at the Fermi level.", "The resistivity times λ is 13.2 × 10⁻¹⁶ Ω m² at 7° from [101], 15.5 at 21° from c and 15.7 along b, with a harmonic mean of 14.7."]}, "run_times": {"this_property": ["r²SCAN single point with band energies, 19 runs (7 atoms, 360 k-points): from 13 s (bands at 164 k-points) to 41 s (bands at 1,232 k-points) on 16 vCPUs, summing to 8.2 min.", "BoltzTraP2, band interpolation and Boltzmann transport, 3 runs (7 atoms): from 12 s (6 bands, 432 irreducible k-points) to 14 s (6 bands, 1,214 irreducible k-points) on 4 vCPUs (AMD EPYC), summing to 39 s.", "BoltzTraP2, band interpolation and Boltzmann transport, 2 runs (7 atoms, 6 bands): 42 s (3,784 irreducible k-points) and 5.6 min (11,089 irreducible k-points) on 32 vCPUs (AMD EPYC).", "Together these used 5.6 vCPU-hours."]}}